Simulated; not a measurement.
{"formula": "HfNBr", "space_group": "Pmmn", "property": "Seebeck coefficient against doping and temperature", "of": {"carriers": "holes"}, "method": {"name": "Boltzmann equation at a constant relaxation time, on HSE06's bands with spin–orbit coupling, as our own script fitted them to its levels and r²SCAN's", "program": "The DFT code and BoltzTraP2 26.3.1", "known_error": "In our only tests with gaps over 1 eV in r²SCAN, on three oxides and TiCoSb, whose gaps reach 2.2 eV, it fell short of all 14 measured coefficients, typically by a third. Our checks add no k-points between the lines that a note describes, so a value can occasionally be off by several times what they show, above all where many bands cross near an edge, as in a supercell."}, "notes": ["Each mass is that of one parabolic band with as many holes and the same conductivity or Seebeck coefficient.", "While one sign of carrier conducts, the coefficient depends on how the relaxation time changes with energy, and not on its length. The second set of values has scattering in proportion to the density of states, which in doped crystals missed measurements by more, nearly always falling short, and sometimes had the wrong sign.", "The highest power factor is sought among the dopings of 10¹⁷ to 10²¹ per cm³ that give the coefficient the carriers' own sign, and leave the Fermi level within 0.5 eV of the gap.", "Doping only moves the Fermi level in the static crystal's bands, which is crude at 10²¹ per cm³. Phonon drag and polarons are left out, and whether the crystal can be so doped or so heated isn't calculated.", "The remaining notes are on the crystal's structure and ground state.", "A real form can lie above another if it is made at high pressure or temperature. DFT can also misrank two forms, as r²SCAN puts rutile above anatase, and hcp Co above bcc.", "The gap in r²SCAN+rVV10 is typically 20 to 30% too narrow, by our tests."], "caution": "Some of these results are doubtful; see the notes after them.", "values": {"net_doping_per_cm3": [1e+18, 1e+19, 1e+20, 1e+21], "seebeck_coefficient_microvolt_per_K": {"300 K": [507, 309, 117, 15], "600 K": [569, 371, 174, 38], "900 K": [607, 409, 212, 71]}, "seebeck_coefficient_with_scattering_by_density_of_states_microvolt_per_K": {"300 K": [494, 297, 110, 1], "600 K": [557, 359, 162, 2], "900 K": [589, 391, 193, 11]}, "seebeck_coefficient_by_axis_microvolt_per_K": {"a": {"300 K": [505, 307, 115, 8], "600 K": [566, 367, 170, 20], "900 K": [600, 401, 204, 39]}, "b": {"300 K": [509, 311, 120, 21], "600 K": [574, 376, 180, 53], "900 K": [616, 418, 222, 96]}, "c": {"300 K": [null, null, null, null], "600 K": [null, null, null, null], "900 K": [null, null, null, null]}}, "conductivity_over_relaxation_time_1e18_per_ohm_m_s": {"300 K": [0.045, 0.45, 4.4, 30], "600 K": [0.043, 0.43, 4.1, 30], "900 K": [0.04, 0.4, 3.9, 29]}, "conductivity_over_relaxation_time_by_axis_1e18_per_ohm_m_s": {"a": {"300 K": [0.078, 0.77, 7.4, 43], "600 K": [0.072, 0.72, 6.9, 42], "900 K": [0.066, 0.66, 6.4, 39]}, "b": {"300 K": [0.058, 0.58, 5.7, 48], "600 K": [0.056, 0.56, 5.5, 48], "900 K": [0.054, 0.54, 5.4, 49]}, "c": {"300 K": [null, null, null, null], "600 K": [null, null, null, null], "900 K": [null, null, null, null]}}, "fermi_level_below_the_valence_band_top_eV": {"300 K": [-0.09, -0.03, 0.05, 0.41], "600 K": [-0.23, -0.11, 0.03, 0.4], "900 K": [-0.39, -0.21, -0.01, 0.38]}, "conductivity_mass_in_electron_masses": {"300 K": [0.62, 0.63, 0.65, 0.93], "600 K": [0.66, 0.66, 0.68, 0.94], "900 K": [0.7, 0.7, 0.72, 0.96]}, "seebeck_mass_in_electron_masses": {"300 K": [1.1, 1.1, 0.94, 0.48], "600 K": [0.9, 0.89, 0.83, 0.63], "900 K": [0.8, 0.8, 0.77, 0.81]}, "highest_power_factor_over_relaxation_time_1e10_W_per_m_K2_s": {"300 K": 6.6, "600 K": 13, "900 K": 18}, "doping_at_that_power_factor_per_cm3": {"300 K": 5e+19, "600 K": 1e+20, "900 K": 2e+20}, "seebeck_coefficient_at_that_power_factor_microvolt_per_K": {"300 K": 166, "600 K": 171, "900 K": 171}, "gap_of_these_bands_eV": 3.25}, "structure": {"origin_choice": 2, "cell": {"a": 3.558, "b": 4.099, "c": 8.638}, "sites": [["Hf", "2a", 0.25, 0.25, 0.0998], ["N", "2b", 0.25, 0.75, 0.0354], ["Br", "2b", 0.25, 0.75, 0.6605]], "relaxed_in": "r²SCAN+rVV10", "starting_structure": "a measured one from the Crystallography Open Database"}, "ground_state": {"method": "r²SCAN+rVV10", "program": "dft", "energy_above_hull_meV_per_atom": 22, "magnetic_order": "none"}, "notes_on_the_results": {"notes": ["The bands are r²SCAN's, corrected by a fit to HSE06's own levels at 63 k-points. Near the edges the fit misses a point that is left out of it by about 1 meV, on average.", "The bands have a gap of 3.25 eV, against a gap of 2.53 eV in r²SCAN with spin–orbit coupling.", "Within 0.3 eV of their top, the valence bands have maxima at Γ (one valley).", "The sums count the calculated bands' states within 1.2 eV of the band edges, with BoltzTraP2's limit on the Fermi function's argument (fd._FD_XMAX) set to 60. For the second set, our script finds the mean squared velocity at each energy in bins of 0.005 meV, on up to eight randomly shifted k-meshes.", "BoltzTraP2 interpolated the bands from 280 k-points that symmetry leaves distinct, and misses further points near the edges by about 1 meV. The crystal's lattice planes lie up to 8.6 Å apart, so each k-point near a band edge was put on a line of 12 across the zone, at right angles to those planes. As a check, the sums were repeated with lines of half as many, and with a Fourier series that is smoother from one line to the next, each time with other random shifts. That changes the given tables of Seebeck coefficients and conductivities by 5% or less, with a coefficient's size taken as at least 86 μV/K and at most 500. Any that it changes by over 5%, or doesn't give, is null, as is an axis's coefficient wherever its conductivity is. So is any mass or power factor that rests on one, or itself changes by over 10%, or whose best doping isn't settled. The values along an axis are null wherever it conducts under 2% as well as the best, since the fit's errors of a few meV can exceed the bands' own dispersion along it.", "The values without an axis are for grains of all orientations side by side. It can conduct under 5% as well along c as it does at best, so the coefficient there is of little use.", "The remaining notes are on the crystal's structure and ground state.", "The crystal lies 22 meV per atom above another structure of this formula, one from the Materials Project in space group R-3m."]}, "run_times": {"this_property": ["r²SCAN single point, 2 runs (6 atoms): 7 s (80 k-points) and 8 s (336 k-points) on 4 vCPUs (AMD EPYC).", "r²SCAN single point with band energies, 2 runs (6 atoms, 80 k-points): 5 s (bands at 5 k-points) and 11 s (bands at 100 k-points) on 4 vCPUs (AMD EPYC).", "r²SCAN+SOC single point with band energies, 3 runs (6 atoms, 80 k-points): from 13 s (bands at 72 k-points) to 17 s (bands at 85 k-points) on 16 vCPUs (Intel Xeon), summing to 45 s.", "r²SCAN+SOC single point with band energies, 2 runs (6 atoms, 80 k-points): 21 s (bands at 16 k-points) and 23 s (bands at 6 k-points) on 4 vCPUs (Intel Xeon).", "Gaussian-process model of a hybrid's correction to the bands, 3 runs: 1 s each on 4 vCPUs (AMD EPYC), summing to 3 s.", "HSE06+SOC single point with band energies, 2 runs (6 atoms, 36 k-points, light settings): 49 s (bands at 20 k-points) and 95 s (bands at 27 k-points) on 16 vCPUs (Intel Xeon).", "r²SCAN+SOC single point with band energies (6 atoms, 80 k-points, bands at 95 k-points): 10 s on 16 vCPUs (Intel Xeon).", "BoltzTraP2, band interpolation and Boltzmann transport, 3 runs (6 atoms, 4 bands): from 19 s to 22 s (both of those: 280 irreducible k-points) on 4 vCPUs (AMD EPYC), summing to 62 s.", "BoltzTraP2, band interpolation and search for valleys (6 atoms, 4 bands, 191 irreducible k-points): 7 s on 4 vCPUs (AMD EPYC).", "Together these used 63 vCPU-minutes."]}}